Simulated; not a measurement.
{"formula": "CsLi2OsCl8", "space_group": "P-1", "property": "band gap", "method": {"name": "HSE06, without phonons or spin–orbit coupling", "program": "dft", "known_error": "In our one test on a magnet of a 4d or 5d metal HSE06's gap was about 2 eV wider than the measured one, and in 44 magnetic insulators of 3d metals it missed by 0.7 eV on average."}, "notes": ["Whether the gap is direct is judged in the zone of the magnetic cell, which is twice as large as the crystal's primitive cell and folds its bands.", "Spin–orbit coupling, which is left out, may change this gap.", "The remaining notes are on the crystal's structure and ground state.", "The magnetic orders were compared without spin–orbit coupling, which is strong on Os, and can change which is lowest.", "r²SCAN+rVV10 can choose the wrong magnetic order, or give one to a crystal that really has none."], "structure": {"cell": {"a": 6.18, "b": 6.476, "c": 7.909, "alpha": 75.5, "beta": 85.01, "gamma": 84.12}, "sites": [["Cs", "1a", 0, 0, 0], ["Li", "2i", 0.4679, 0.4731, 0.8326], ["Os", "1g", 0, 0.5, 0.5], ["Cl", "2i", 0.0771, 0.5415, 0.7717], ["Cl", "2i", 0.2105, 0.1825, 0.5447], ["Cl", "2i", 0.2978, 0.6868, 0.3728], ["Cl", "2i", 0.4685, 0.2237, 0.0958]], "relaxed_in": "r²SCAN+rVV10", "starting_structure": "a calculated one from the Alexandria database"}, "values": {"band_gap_eV": 1.66, "gap_type": "direct", "least_direct_gap_eV": 1.66, "band_gap_with_spin_orbit_eV": null}, "ground_state": {"method": "r²SCAN+rVV10", "program": "dft", "energy_above_hull_meV_per_atom": 81, "band_gap_eV": 0.9, "band_gap_with_spin_orbit_eV": 0.75, "magnetic_order": "antiferromagnetic"}, "notes_on_the_results": {"notes": ["HSE06 with spin–orbit coupling isn't set up here for magnets. The change that the coupling makes in r²SCAN+rVV10 would leave a gap of 1.52 eV, but what it does to this partly filled shell there needn't hold in HSE06."]}, "run_times": {"this_property": ["HSE06 single point with band energies (24 atoms, 18 k-points, bands at 6 k-points, spin-polarised): 26 s on 32 vCPUs (AMD EPYC)."]}}